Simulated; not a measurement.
{"formula": "TlAlI4", "space_group": "P2_1/c", "property": "Bader charges", "method": {"name": "r²SCAN+rVV10, with Bader's analysis of the density", "program": "our DFT code", "known_error": "In our tests on over 100 crystals, our DFT code's and VASP's mean charges of an element differed by 0.01 e in the median, and by about 0.3 e at most, in perchlorates, where our DFT code's match a calculation with all the electrons."}, "notes": ["A Bader charge is not an oxidation state: in a salt it's usually smaller, and in an alloy it also counts how the atoms share the space.", "Our own script averages the atoms' charges, and gives any maximum of the density on a bond between two like atoms of a non-metal or metalloid to those atoms.", "The values leave out spin–orbit coupling.", "The remaining notes are on the crystal's structure and ground state.", "Without spin–orbit coupling, the gap in r²SCAN+rVV10 of a halide of Tl or Pb is typically about 10% too narrow.", "With spin–orbit coupling a gap in r²SCAN+rVV10 is usually too narrow, so it needn't be nearer the real one than the gap without."], "caution": "The crystal's structure or ground state is in some doubt; see the notes after the results.", "structure": {"cell": {"a": 8.001, "b": 7.812, "c": 15.948, "beta": 96.38}, "sites": [["Tl", "4e", 0.2432, 0.008, 0.1399], ["Al", "4e", 0.2554, 0.1414, 0.8607], ["I", "4e", 0.0783, 0.2336, 0.4695], ["I", "4e", 0.0723, 0.1065, 0.7201], ["I", "4e", 0.3604, 0.6528, 0.4117], ["I", "4e", 0.4913, 0.1478, 0.3392]], "relaxed_in": "r²SCAN+rVV10", "starting_structure": "a calculated one from the Materials Project"}, "values": {"mean_charges_e": {"Tl": 0.64, "Al": 2.19, "I": -0.71}, "mean_basin_volumes_Å3": {"Tl": 33.2, "Al": 6.7, "I": 51.2}}, "ground_state": {"method": "r²SCAN+rVV10", "program": "our DFT code", "energy_above_hull_meV_per_atom": 0, "magnetic_order": "none"}, "notes_on_the_results": {"notes": ["The remaining notes are on the crystal's structure and ground state.", "The ground state's band edges weren't searched for again with spin–orbit coupling, so its gap with that may be too wide."]}, "run_times": {"this_property": ["Our DFT code, r²SCAN+rVV10 single point with Bader charges (24 atoms, 40 k-points): 32 s on 16 vCPUs (AMD EPYC)."]}}